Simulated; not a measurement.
{"formula": "RbLaW2O8", "space_group": "C2/m", "property": "band gap", "method": {"name": "HSE06, without phonons or spin–orbit coupling, but for the values that name the coupling", "program": "dft"}, "notes": ["HSE06's band edges were sought on its k-mesh, at points where the ground state's bands lie at or near their edges, and where its own levels pointed to a narrower gap. So a place that symmetry doesn't fix is usually taken from those bands, and is only rough.", "The change that spin–orbit coupling makes to the gap is from HSE06 made self-consistent with it.", "Coordinates of k are in the reciprocal axes of the conventional cell."], "values": {"band_gap_eV": 5.22, "gap_type": "indirect, but nearly direct", "valence_top_at": "near k = (0, 0.6, 0)", "conduction_bottom_at": "near k = (0, 0.36, 0)", "least_direct_gap_eV": 5.24, "least_direct_gap_at": "near k = (0, 0.47, 0)", "band_gap_with_spin_orbit_eV": 5.16, "least_direct_gap_with_spin_orbit_eV": 5.19}, "structure": {"cell": {"a": 10.39, "b": 10.941, "c": 7.682, "beta": 126.03}, "sites": [["Rb", "4i", 0.1853, 0, 0.5322], ["La", "4g", 0, 0.1973, 0], ["W", "4h", 0, 0.3369, 0.5], ["W", "4i", 0.3024, 0, 0.0672], ["O", "4i", 0.0836, 0, 0.9084], ["O", "4i", 0.4859, 0, 0.6547], ["O", "8j", 0.0438, 0.2389, 0.3571], ["O", "8j", 0.1667, 0.3745, 0.0519], ["O", "8j", 0.2154, 0.3743, 0.7307]], "relaxed_in": "r²SCAN", "starting_structure": "a measured one from the Crystallography Open Database"}, "ground_state": {"method": "r²SCAN", "program": "dft", "energy_above_hull_meV_per_atom": 0, "band_gap_eV": 4.12, "band_gap_with_spin_orbit_eV": 4.04, "magnetic_order": "none"}, "notes_on_the_results": {"notes": ["At their nearest, the two edges' k-points lie 0.14 Å⁻¹ apart."], "on_the_method": {"known_error": "In our tests on 35 oxides of early transition metals to which it gave over 4 eV, HSE06's gap was always wider than the measured one, mostly an edge of absorption, by 1.0 eV on average."}}, "run_times": {"this_property": ["HSE06 single point with band energies, 2 runs (24 atoms): 22 s (12 k-points, bands at 3 k-points) and 29 s (16 k-points, bands at 5 k-points) on 16 vCPUs (AMD EPYC).", "HSE06+SOC single point with band energies (24 atoms, 12 k-points, bands at 3 k-points): 1.9 min on 32 vCPUs (AMD EPYC).", "Together these used 74 vCPU-minutes."]}}